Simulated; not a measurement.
{"formula": "MgCrF5", "space_group": "C2/c", "property": "infrared spectrum", "method": {"name": "r²SCAN+U (U = 1 eV on Cr), from the harmonic vibrations at Γ and the Born charges, with those charges from Berry phases, and with the electronic permittivity in HSE06", "program": "dft", "known_error": "In our tests of r²SCAN on 200 measured infrared and Raman lines of 41 crystals, half of the frequencies were within 1.6% and nine in ten within 7%, soft ones worst, but no intensity was compared with a measurement; none of those tests was on a magnet."}, "notes": ["In our tests HSE06's electronic permittivity was 5% below the measured one in MnO, and 7 to 25% below PBEsol+U's in four oxides.", "By symmetry, the optical modes are 8Ag + 10Bg, seen in Raman spectra alone; and 10Au + 11Bu, seen in infrared spectra alone.", "Only a few kinds of bond are examined in naming a mode's motion, so it may also stretch others.", "The lines are at their harmonic, transverse frequencies. Stability away from Γ wasn't calculated. Intensities are areas, averaged over directions and for a mole of the formula as it's written. A relative one has the largest as 100, and is null where symmetry forbids the line. Brackets give the direction of the field that is absorbed. Only the main shares of the kinetic energy are given.", "The remaining notes are on the crystal's structure and ground state.", "In our tests on five chlorides and bromides, the gap in r²SCAN with a U was up to 1.5 eV too narrow. We have tested no fluoride, whose gap may be several eV too narrow.", "r²SCAN+U can choose the wrong magnetic order, or give one to a crystal that really has none."], "caution": "The crystal's structure or ground state is in some doubt; see the notes after the results.", "values": {"infrared_active_lines": 21, "strongest_line_cm-1": 607, "its_intensity_km_per_mol": 669, "total_intensity_km_per_mol": 2332, "highest_polar_longitudinal_frequency_cm-1": 760, "lines": [{"frequency_cm-1": 52, "symmetry": "Bu (⊥ b)", "relative_intensity": 11, "raman_active": false, "kinetic_energy": "F 59%, Mg 24%, Cr 18%"}, {"frequency_cm-1": 57, "symmetry": "Bg", "relative_intensity": null, "raman_active": true, "kinetic_energy": "F 99%"}, {"frequency_cm-1": 87, "symmetry": "Bg", "relative_intensity": null, "raman_active": true, "kinetic_energy": "F 97%"}, {"frequency_cm-1": 111, "symmetry": "Ag", "relative_intensity": null, "raman_active": true, "kinetic_energy": "F 100%"}, {"frequency_cm-1": 111, "symmetry": "Bg", "relative_intensity": null, "raman_active": true, "kinetic_energy": "F 72%, Mg 28%"}, {"frequency_cm-1": 147, "symmetry": "Au (∥ b)", "relative_intensity": 0, "raman_active": false, "kinetic_energy": "F 92%"}, {"frequency_cm-1": 165, "symmetry": "Bu (⊥ b)", "relative_intensity": 6, "raman_active": false, "kinetic_energy": "F 80%, Mg 16%"}, {"frequency_cm-1": 172, "symmetry": "Ag", "relative_intensity": null, "raman_active": true, "kinetic_energy": "F 100%"}, {"frequency_cm-1": 182, "symmetry": "Bu (⊥ b)", "relative_intensity": 8, "raman_active": false, "kinetic_energy": "F 75%, Mg 24%"}, {"frequency_cm-1": 186, "symmetry": "Au (∥ b)", "relative_intensity": 5, "raman_active": false, "kinetic_energy": "F 92%"}, {"frequency_cm-1": 212, "symmetry": "Ag", "relative_intensity": null, "raman_active": true, "kinetic_energy": "F 96%"}, {"frequency_cm-1": 213, "symmetry": "Au (∥ b)", "relative_intensity": 21, "raman_active": false, "kinetic_energy": "F 72%, Mg 17%"}, {"frequency_cm-1": 230, "symmetry": "Au (∥ b)", "relative_intensity": 9, "raman_active": false, "kinetic_energy": "F 66%, Cr 24%"}, {"frequency_cm-1": 239, "symmetry": "Bu (⊥ b)", "relative_intensity": 0, "raman_active": false, "kinetic_energy": "F 53%, Cr 31%, Mg 16%"}, {"frequency_cm-1": 239, "symmetry": "Ag", "relative_intensity": null, "raman_active": true, "kinetic_energy": "F 59%, Mg 41%"}, {"frequency_cm-1": 253, "symmetry": "Bu (⊥ b)", "relative_intensity": 6, "raman_active": false, "kinetic_energy": "F 86%"}, {"frequency_cm-1": 255, "symmetry": "Bg", "relative_intensity": null, "raman_active": true, "kinetic_energy": "F 98%"}, {"frequency_cm-1": 270, "symmetry": "Ag", "relative_intensity": null, "raman_active": true, "kinetic_energy": "Mg 53%, F 47%", "motion": "stretches Mg–F"}, {"frequency_cm-1": 279, "symmetry": "Au (∥ b)", "relative_intensity": 2, "raman_active": false, "kinetic_energy": "F 72%, Cr 19%", "motion": "stretches Mg–F"}, {"frequency_cm-1": 289, "symmetry": "Bg", "relative_intensity": null, "raman_active": true, "kinetic_energy": "F 97%"}, {"frequency_cm-1": 296, "symmetry": "Bu (⊥ b)", "relative_intensity": 17, "raman_active": false, "kinetic_energy": "F 72%"}, {"frequency_cm-1": 319, "symmetry": "Au (∥ b)", "relative_intensity": 12, "raman_active": false, "kinetic_energy": "F 59%, Cr 23%, Mg 18%", "motion": "stretches Mg–F"}, {"frequency_cm-1": 329, "symmetry": "Bu (⊥ b)", "relative_intensity": 19, "raman_active": false, "kinetic_energy": "F 48%, Cr 47%"}, {"frequency_cm-1": 341, "symmetry": "Ag", "relative_intensity": null, "raman_active": true, "kinetic_energy": "F 100%"}, {"frequency_cm-1": 346, "symmetry": "Bg", "relative_intensity": null, "raman_active": true, "kinetic_energy": "Mg 68%, F 32%"}, {"frequency_cm-1": 353, "symmetry": "Au (∥ b)", "relative_intensity": 5, "raman_active": false, "kinetic_energy": "Cr 54%, F 27%, Mg 19%"}, {"frequency_cm-1": 359, "symmetry": "Bg", "relative_intensity": null, "raman_active": true, "kinetic_energy": "Mg 72%, F 28%"}, {"frequency_cm-1": 451, "symmetry": "Bu (⊥ b)", "relative_intensity": 2, "raman_active": false, "kinetic_energy": "Mg 62%, Cr 35%", "motion": "stretches Mg–F"}, {"frequency_cm-1": 479, "symmetry": "Au (∥ b)", "relative_intensity": 0, "raman_active": false, "kinetic_energy": "Cr 54%, F 37%", "motion": "stretches Cr–F"}, {"frequency_cm-1": 523, "symmetry": "Ag", "relative_intensity": null, "raman_active": true, "kinetic_energy": "F 98%", "motion": "stretches Cr–F and Mg–F"}, {"frequency_cm-1": 524, "symmetry": "Bg", "relative_intensity": null, "raman_active": true, "kinetic_energy": "F 100%", "motion": "stretches Cr–F"}, {"frequency_cm-1": 526, "symmetry": "Bu (⊥ b)", "relative_intensity": 40, "raman_active": false, "kinetic_energy": "F 64%, Cr 34%", "motion": "stretches Cr–F"}, {"frequency_cm-1": 543, "symmetry": "Au (∥ b)", "relative_intensity": 54, "raman_active": false, "kinetic_energy": "F 56%, Cr 44%", "motion": "stretches Cr–F"}, {"frequency_cm-1": 554, "symmetry": "Bu (⊥ b)", "relative_intensity": 20, "raman_active": false, "kinetic_energy": "F 78%, Cr 21%", "motion": "stretches Cr–F"}, {"frequency_cm-1": 568, "symmetry": "Bg", "relative_intensity": null, "raman_active": true, "kinetic_energy": "F 90%", "motion": "stretches Cr–F and Mg–F"}, {"frequency_cm-1": 607, "symmetry": "Bu (⊥ b)", "relative_intensity": 100, "raman_active": false, "kinetic_energy": "F 71%, Cr 20%", "motion": "stretches Cr–F and Mg–F"}, {"frequency_cm-1": 620, "symmetry": "Au (∥ b)", "relative_intensity": 11, "raman_active": false, "kinetic_energy": "F 72%, Cr 28%", "motion": "stretches Cr–F"}, {"frequency_cm-1": 621, "symmetry": "Ag", "relative_intensity": null, "raman_active": true, "kinetic_energy": "F 100%", "motion": "stretches Cr–F and Mg–F"}, {"frequency_cm-1": 663, "symmetry": "Bg", "relative_intensity": null, "raman_active": true, "kinetic_energy": "F 86%", "motion": "stretches Mg–F and Cr–F"}]}, "structure": {"cell": {"a": 8.374, "b": 6.105, "c": 7.251, "beta": 115.75}, "sites": [["Mg", "4e", 0, 0.4708, 0.25], ["Cr", "4a", 0, 0, 0], ["F", "4e", 0, 0.1121, 0.25], ["F", "8f", 0.0219, 0.3035, 0.9576], ["F", "8f", 0.247, 0.0404, 0.6346]], "relaxed_in": "r²SCAN+U (U = 1 eV on Cr)", "starting_structure": "a calculated one from the Materials Project"}, "ground_state": {"method": "r²SCAN+U", "program": "dft", "energy_above_hull_meV_per_atom": 50, "magnetic_order": "ferromagnetic", "kind_of_order_is_decided_in_this_method": false}, "notes_on_the_results": {"notes": ["The Born charges, as means over directions and each element's atoms, are 2.30 for Mg, 3.10 for Cr and −1.08 for F. A line's dipole needn't follow from the mean Born charges, since their principal values run from −2.01 to −0.48 for F.", "The remaining notes are on the crystal's structure and ground state.", "Another structure of this formula, one built by analogy with a form of BaCrF₅, in space group P2_12_12_1, lies 7 meV per atom below the crystal.", "The magnetic order is undecided, since the lowest states are too close to rank with confidence.", "The gap depends on the order: in r²SCAN+U and on the same k-points, another state, with opposed spins and no net moment, has a gap that is 0.17 eV wider."]}, "run_times": {"this_property": ["r²SCAN+U finite-difference Γ-point phonons with their ground state (14 atoms, 60 k-points, spin-polarised): 2.5 min on 16 vCPUs (Intel Xeon).", "r²SCAN+U single point with Berry-phase polarisation (14 atoms, 100 k-points, spin-polarised): 22 s on 4 vCPUs (Intel Xeon).", "r²SCAN+U single point with Berry-phase polarisation, 21 runs (14 atoms, 100 k-points, spin-polarised): 9 to 26 s each on 16 vCPUs, summing to 6.1 min.", "HSE06 single point (14 atoms, 16 k-points, spin-polarised): 21 s on 16 vCPUs (Intel Xeon).", "HSE06 DFPT permittivity and Born charges with their ground state (14 atoms, 16 k-points, further k-points of its own for the field's response, spin-polarised): 5.2 min on 16 vCPUs (Intel Xeon).", "Together these used 3.8 vCPU-hours."]}}